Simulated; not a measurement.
{"series": "infrared bands: on several surfaces: SiMe₂(NMe₂)₂ dissociates at its bond to NMe₂", "what_changes": "the surface", "about": "These values are gathered from the members' own records, and the series may have further members that aren't given here. A pair of members is compared in the methods that have both. The methods disagree on it if two put it in opposite orders, each by more than any stated margin, and it's otherwise too close to tell if one is within that margin. Signs are counted likewise. A percentage is null where the mean size is within the margin. Agreement between methods doesn't show that they're right.", "quantities": [{"quantity": "the harmonic wavenumber of the mean C–H stretch of CH₃ on M, after the step, in cm⁻¹", "methods_and_checks": ["Plane-wave PAW DFT on slabs in VASP 6.6.1, with each method's force constants at its own minimum, for the atoms around the named group alone. In the quantity's name, M stands for an added group's central atom, A for one of the face's own atoms other than C, N, O or a chalcogen, and Hal for a halogen. A mean is over r²SCAN+rVV10's modes of that motion, by our code's assignment, whatever their phase or intensity, so neither it nor a highest mode need be where a member's band peaks. The other methods' modes are matched to those. Anharmonicity, which these values lack, lowers a stretch of H by about 4%, or more if it's hydrogen-bonded. Against 27 measured bands of groups on oxides and nitrides, mostly as powders or films, r²SCAN+rVV10's wavenumbers (with anharmonicity for stretches of H, and otherwise harmonic) are a median 1.5% off, or 27 cm⁻¹, with 11 too high. 25 are within 6%, and the worst is 9% off. Of 24 differences of 20 cm⁻¹ or more between like bands, 19 have the right sign, and their median error is 60%. 2 more measured bands couldn't be matched with a calculated one. 1 hadn't finished, and couldn't turn the verdict. That missed our marks, which were a median of 2.5%, nine in ten within 6%, four signs in five, and differences to 50%."], "members": [{"member": "bare monoclinic HfO₂(-111)", "note": "Here it's the mean C–H stretch of CH₃ on Si.", "r²SCAN+rVV10": 3056.0, "rev-vdW-DF2": 2975.0, "PBEsol": 3003.0}, {"member": "bare α-Al₂O₃(0001)", "note": "Here it's the mean C–H stretch of CH₃ on Si. Its own record lists a doubt.", "r²SCAN+rVV10": 3064.0, "rev-vdW-DF2": 2980.0, "PBEsol": 2987.0}], "agreement": {"margin": 10.0, "all methods": {"on_each_member's_sign": {"agree": 2, "disagree": 0}, "on_each_pair's_order": {"agree": 0, "disagree": 0, "too_close_to_tell": 1}}, "rev-vdW-DF2 against r²SCAN+rVV10": {"on_each_member's_sign": {"agree": 2, "disagree": 0}, "on_each_pair's_order": {"agree": 0, "disagree": 0, "too_close_to_tell": 1}, "mean_difference": -82.5, "mean_absolute_difference_as_percent_of_the_mean_size": 2.7, "mean_absolute_difference_in_changes_between_members_as_percent_of_their_mean_size": null}, "PBEsol against r²SCAN+rVV10": {"on_each_member's_sign": {"agree": 2, "disagree": 0}, "on_each_pair's_order": {"agree": 0, "disagree": 0, "too_close_to_tell": 1}, "mean_difference": -65.0, "mean_absolute_difference_as_percent_of_the_mean_size": 2.1, "mean_absolute_difference_in_changes_between_members_as_percent_of_their_mean_size": null}}}, {"quantity": "the harmonic wavenumber of the mean umbrella of CH₃ on N, after the step, in cm⁻¹", "methods_and_checks": ["Plane-wave PAW DFT on slabs in VASP 6.6.1, with each method's force constants at its own minimum, for the atoms around the named group alone. In the quantity's name, M stands for an added group's central atom, A for one of the face's own atoms other than C, N, O or a chalcogen, and Hal for a halogen. A mean is over r²SCAN+rVV10's modes of that motion, by our code's assignment, whatever their phase or intensity, so neither it nor a highest mode need be where a member's band peaks. The other methods' modes are matched to those. Anharmonicity, which these values lack, lowers a stretch of H by about 4%, or more if it's hydrogen-bonded. Against 27 measured bands of groups on oxides and nitrides, mostly as powders or films, r²SCAN+rVV10's wavenumbers (with anharmonicity for stretches of H, and otherwise harmonic) are a median 1.5% off, or 27 cm⁻¹, with 11 too high. 25 are within 6%, and the worst is 9% off. Of 24 differences of 20 cm⁻¹ or more between like bands, 19 have the right sign, and their median error is 60%. 2 more measured bands couldn't be matched with a calculated one. 1 hadn't finished, and couldn't turn the verdict. That missed our marks, which were a median of 2.5%, nine in ten within 6%, four signs in five, and differences to 50%."], "members": [{"member": "bare monoclinic HfO₂(-111)", "r²SCAN+rVV10": 1433.0, "rev-vdW-DF2": 1394.0, "PBEsol": 1368.0}, {"member": "bare α-Al₂O₃(0001)", "note": "Its own record lists a doubt.", "r²SCAN+rVV10": 1438.0, "rev-vdW-DF2": 1399.0, "PBEsol": 1377.0}], "agreement": {"margin": 10.0, "all methods": {"on_each_member's_sign": {"agree": 2, "disagree": 0}, "on_each_pair's_order": {"agree": 0, "disagree": 0, "too_close_to_tell": 1}}, "rev-vdW-DF2 against r²SCAN+rVV10": {"on_each_member's_sign": {"agree": 2, "disagree": 0}, "on_each_pair's_order": {"agree": 0, "disagree": 0, "too_close_to_tell": 1}, "mean_difference": -39.0, "mean_absolute_difference_as_percent_of_the_mean_size": 2.7, "mean_absolute_difference_in_changes_between_members_as_percent_of_their_mean_size": null}, "PBEsol against r²SCAN+rVV10": {"on_each_member's_sign": {"agree": 2, "disagree": 0}, "on_each_pair's_order": {"agree": 0, "disagree": 0, "too_close_to_tell": 1}, "mean_difference": -63.0, "mean_absolute_difference_as_percent_of_the_mean_size": 4.4, "mean_absolute_difference_in_changes_between_members_as_percent_of_their_mean_size": null}}}, {"quantity": "the harmonic wavenumber of the highest heavy-atom stretch of CH₃ on N, after the step, in cm⁻¹", "methods_and_checks": ["Plane-wave PAW DFT on slabs in VASP 6.6.1, with each method's force constants at its own minimum, for the atoms around the named group alone. In the quantity's name, M stands for an added group's central atom, A for one of the face's own atoms other than C, N, O or a chalcogen, and Hal for a halogen. A mean is over r²SCAN+rVV10's modes of that motion, by our code's assignment, whatever their phase or intensity, so neither it nor a highest mode need be where a member's band peaks. The other methods' modes are matched to those. Anharmonicity, which these values lack, lowers a stretch of H by about 4%, or more if it's hydrogen-bonded. Against 27 measured bands of groups on oxides and nitrides, mostly as powders or films, r²SCAN+rVV10's wavenumbers (with anharmonicity for stretches of H, and otherwise harmonic) are a median 1.5% off, or 27 cm⁻¹, with 11 too high. 25 are within 6%, and the worst is 9% off. Of 24 differences of 20 cm⁻¹ or more between like bands, 19 have the right sign, and their median error is 60%. 2 more measured bands couldn't be matched with a calculated one. 1 hadn't finished, and couldn't turn the verdict. That missed our marks, which were a median of 2.5%, nine in ten within 6%, four signs in five, and differences to 50%."], "members": [{"member": "bare monoclinic HfO₂(-111)", "r²SCAN+rVV10": 1159.0, "rev-vdW-DF2": 1131.0, "PBEsol": 1158.0}, {"member": "bare α-Al₂O₃(0001)", "note": "Its own record lists a doubt.", "r²SCAN+rVV10": 1190.0, "rev-vdW-DF2": 1165.0, "PBEsol": 1192.0}], "agreement": {"margin": 10.0, "all methods": {"on_each_member's_sign": {"agree": 2, "disagree": 0}, "on_each_pair's_order": {"agree": 1, "disagree": 0}}, "rev-vdW-DF2 against r²SCAN+rVV10": {"on_each_member's_sign": {"agree": 2, "disagree": 0}, "on_each_pair's_order": {"agree": 1, "disagree": 0}, "mean_difference": -26.5, "mean_absolute_difference_as_percent_of_the_mean_size": 2.3, "mean_absolute_difference_in_changes_between_members_as_percent_of_their_mean_size": 9.7}, "PBEsol against r²SCAN+rVV10": {"on_each_member's_sign": {"agree": 2, "disagree": 0}, "on_each_pair's_order": {"agree": 1, "disagree": 0}, "mean_difference": 0.5, "mean_absolute_difference_as_percent_of_the_mean_size": 0.1, "mean_absolute_difference_in_changes_between_members_as_percent_of_their_mean_size": 9.7}}}, {"quantity": "the harmonic wavenumber of the mean umbrella of CH₃ on M, after the step, in cm⁻¹", "methods_and_checks": ["Plane-wave PAW DFT on slabs in VASP 6.6.1, with each method's force constants at its own minimum, for the atoms around the named group alone. In the quantity's name, M stands for an added group's central atom, A for one of the face's own atoms other than C, N, O or a chalcogen, and Hal for a halogen. A mean is over r²SCAN+rVV10's modes of that motion, by our code's assignment, whatever their phase or intensity, so neither it nor a highest mode need be where a member's band peaks. The other methods' modes are matched to those. Anharmonicity, which these values lack, lowers a stretch of H by about 4%, or more if it's hydrogen-bonded. Against 27 measured bands of groups on oxides and nitrides, mostly as powders or films, r²SCAN+rVV10's wavenumbers (with anharmonicity for stretches of H, and otherwise harmonic) are a median 1.5% off, or 27 cm⁻¹, with 11 too high. 25 are within 6%, and the worst is 9% off. Of 24 differences of 20 cm⁻¹ or more between like bands, 19 have the right sign, and their median error is 60%. 2 more measured bands couldn't be matched with a calculated one. 1 hadn't finished, and couldn't turn the verdict. That missed our marks, which were a median of 2.5%, nine in ten within 6%, four signs in five, and differences to 50%."], "members": [{"member": "bare monoclinic HfO₂(-111)", "note": "Here it's the mean umbrella of CH₃ on Si.", "r²SCAN+rVV10": 1275.0, "rev-vdW-DF2": 1246.0, "PBEsol": 1222.0}, {"member": "bare α-Al₂O₃(0001)", "note": "Here it's the mean umbrella of CH₃ on Si. Its own record lists a doubt.", "r²SCAN+rVV10": 1286.0, "rev-vdW-DF2": 1253.0, "PBEsol": 1226.0}], "agreement": {"margin": 10.0, "all methods": {"on_each_member's_sign": {"agree": 2, "disagree": 0}, "on_each_pair's_order": {"agree": 0, "disagree": 0, "too_close_to_tell": 1}}, "rev-vdW-DF2 against r²SCAN+rVV10": {"on_each_member's_sign": {"agree": 2, "disagree": 0}, "on_each_pair's_order": {"agree": 0, "disagree": 0, "too_close_to_tell": 1}, "mean_difference": -31.0, "mean_absolute_difference_as_percent_of_the_mean_size": 2.4, "mean_absolute_difference_in_changes_between_members_as_percent_of_their_mean_size": 36.4}, "PBEsol against r²SCAN+rVV10": {"on_each_member's_sign": {"agree": 2, "disagree": 0}, "on_each_pair's_order": {"agree": 0, "disagree": 0, "too_close_to_tell": 1}, "mean_difference": -56.5, "mean_absolute_difference_as_percent_of_the_mean_size": 4.4, "mean_absolute_difference_in_changes_between_members_as_percent_of_their_mean_size": 63.6}}}]}